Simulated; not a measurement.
{"formula": "Cs3AsS4", "space_group": "Pnma", "property": "point defect", "of": {"defect": "N on S's site", "site": ["S", "4c", 0.2129, 0.25, 0.746]}, "method": {"name": "r²SCAN+rVV10 supercell at one k-point, searched from several starting structures in PBEsol, corrected for its size, and set against HSE06's band edges", "program": "VASP 6.6.1, with our DFT code for the band edges and the permittivity, and pydefect 0.10.1 for the correction", "known_error": "Twenty-four acceptors' levels were 0.26 eV from measured ones on average, and mostly too deep; formation energies were 0.5 eV off for Schottky and Frenkel pairs, nearly all in halides, and a like calculation of neutral oxygen vacancies was 0.8 eV off."}, "notes": ["Charges from +3 to −1 were calculated, in a supercell of 64 atoms whose images lie 13.7 Å apart. There, at one mean-value k-point, away from Γ, VASP relaxed 23 defect structures with PBEsol, and then, with r²SCAN+rVV10, the best at each charge that the defect held. A relaxation stops, often at its first step in the second functional, once it is predicted to gain under 4 meV more in the first or 8 meV in the second, and that gain is counted. One that runs out of steps may have up to 50 meV left. The size correction (after Kumagai and Oba) uses a static permittivity of 6.5 to 8.5 by axis. Of three sites it is on the one that is lowest at a charge of −1, by 0.21 and 0.34 eV in PBEsol. Its other charges were started only there, and on another site its levels may differ.", "N₂ is taken as no richer than at 1000 K and 1 bar, and all else is at 0 K.", "The remaining notes are on the crystal's structure and ground state.", "The gap in r²SCAN+rVV10 is typically 20 to 30% too narrow, by our tests."], "caution": "Some of these results are doubtful; see the notes after them.", "structure": {"cell": {"a": 9.691, "b": 11.579, "c": 9.68}, "sites": [["Cs", "4c", 0.1577, 0.25, 0.0938], ["Cs", "8d", 0.0373, 0.5391, 0.2956], ["As", "4c", 0.2255, 0.25, 0.522], ["S", "4c", 0.018, 0.25, 0.4343], ["S", "4c", 0.2129, 0.25, 0.746], ["S", "8d", 0.1682, 0.5948, 0.9551]], "relaxed_in": "r²SCAN+rVV10", "starting_structure": "a calculated one from the Alexandria database"}, "values": {"host_band_gap_eV": 3.47, "stable_charges": null, "transition_levels": [{"charges": "+2/+1", "above_valence_band_eV": null, "below_conduction_band_eV": null}, {"charges": "+1/0", "above_valence_band_eV": null, "below_conduction_band_eV": null}, {"charges": "0/-1", "above_valence_band_eV": 2.06, "below_conduction_band_eV": 1.41}], "formation_energy_with_fermi_level_at_valence_band_top_eV": {"+3": null, "+2": null, "+1": null, "0": 3.06, "-1": 5.12}, "formation_energy_with_fermi_level_in_mid_gap_eV": 3.06, "growth_for_these_energies": {"favours_the_defect": "most", "chemical_potentials_from_elements_at_0_K_eV": {"N": -1.03, "S": -0.79}, "in_equilibrium_with": ["N₂ gas at 1000 K and 1 bar", "solid Cs₃AsS₃ (structure by analogy)"]}, "unpaired_electrons": {"+2": null, "+1": null, "0": 1, "-1": 0}, "capture_of_a_carrier": {"charge_before": -1, "captures": "hole", "zero_phonon_line_eV": 2.06, "relaxation_energy_eV": 0.96, "mean_phonon_energy_meV": null, "huang_rhys_factor": null, "classical_barrier_to_nonradiative_capture_eV": null, "emission_peak_if_radiative_eV": 1.1, "emission_width_at_300_K_eV": 0.56}}, "ground_state": {"method": "r²SCAN+rVV10", "program": "our DFT code", "energy_above_hull_meV_per_atom": 0, "magnetic_order": "none"}, "notes_on_the_results": {"notes": ["Aligned by the mean electrostatic potential, HSE06's valence-band top lies 0.44 eV below r²SCAN+rVV10's, and its conduction-band bottom 0.33 eV above r²SCAN+rVV10's, whose gap is 2.70 eV with the supercell's settings. Unless it is said below, a deep level stays put while those edges move, so its depth changes by that edge's shift.", "At a charge of −1, it has 1 As at 1.71 Å, where S had 1 As at 2.17 Å. At a charge of 0, with one unpaired electron and 90% of the atoms' spin on one N and one S, it has 1 S at 1.66 Å and 1 As at 1.93 Å, where S had 1 As at 2.17 Å, and lies 2.1 Å off the site, and one As atom has moved 1.0 Å away from the defect's site. At a charge of +1, with two unpaired electrons and 81% of the atoms' spin on one N and one S, it has 1 S at 1.59 Å and 1 As at 1.98 Å, where S had 1 As at 2.17 Å, and lies 2.5 Å off the site, and one S atom has moved 1.0 Å off its site. At a charge of +2, with one unpaired electron and 69% of the atoms' spin on one N and one S, it has 1 S at 1.54 Å and 1 As at 2.06 Å, where S had 1 As at 2.17 Å, and lies 3.1 Å off the site, and one S atom has moved 1.6 Å away from the defect's site, and two S have formed a bond of 2.50 Å.", "At a charge of −1 the defect can capture a hole from the valence-band top, which frees 2.06 eV. The atoms then rearrange, by 21.0 amu^½ Å in mass-weighted distance, and give 0.96 eV to phonons, so the emission peaks at 1.10 eV. Of that relaxation, 0.22 eV is the correction for the cell's size, mostly for the ions' polarisation beyond it. The motion and its forces are only those within the cell. An atom moves by 1.5 Å or more, so that distance is too long if a like site lies nearer. By the forces that set off that motion, the phonons' mean energy is 36 meV, and so the Huang–Rhys factor is 27. That makes the band 0.44 eV wide at half its height in the cold, and 0.56 eV at 300 K. The two states' parabolas cross 0.32 eV up, which is the classical barrier to capture without light. Any error in HSE06's gap passes into these energies. One pair of parabolas doesn't describe so long a move, so the phonons' energy, the Huang–Rhys factor and the barrier can't be trusted. The hole is taken from its band's edge, though by this method it first traps itself in this crystal, by 0.51 eV, which would lower the zero-phonon line by as much. In our tests in GaN, this method's emission peaks were 0.15 to 0.9 eV too low.", "Where this defect's charge is +3 or +2, an atom has left its site, or a carrier lies some way off, so the defect has no clear centre. The size correction's point charge is then put at whichever of several places, among the defect's parts, makes the correction largest. One point charge describes so extended a defect only roughly, so those energies and their levels are less sure.", "At a charge of +3, where it isn't stable, the last carriers may be the band's own, which only so small a cell holds near the defect. The size correction reaches 1.8 eV, so the energy at a charge of +3 is less sure. By this method, the last hole at a charge of +2 is bound hardly more deeply, if at all, than one that traps itself in the perfect crystal, which gains 0.51 eV with its self-interaction avoided. So it may belong or pass to the host, and that charge may not be stable. Each charge's spin was chosen at a k-point that splits degenerate levels, and in PBEsol unless another came close there, so a higher one may be the true one. At a charge of 0, +1 and +2 it has moved so far that it is really an interstitial beside a vacancy. Only the nearest neighbours are listed, so longer bonds may be left out. HSE06 often makes so wide a gap too narrow, by a few tenths of an eV or, in the widest, by over 2 eV, so levels may lie further from one edge or both than is given, and one just inside the true gap may be missed. The edges' error also passes into the formation energies of charged states, and of those with a shallow or localised carrier.", "At one or more charges, the potentials at the distant atoms, on which the correction for the supercell's size is aligned, disagree among themselves. So that correction is unusually uncertain there, and the values that it's likeliest to spoil aren't given.", "With two or more holes, this defect may have a lower structure than the search found, since the atoms around it can then bond or move in more ways than were tried. So the values that this is likeliest to change aren't given, and the others are for the structures that were found."]}, "run_times": {"this_property": ["Our DFT code, r²SCAN single point (32 atoms, 8 k-points): 21 s on 4 vCPUs (Intel Xeon).", "Our DFT code, r²SCAN single point (32 atoms, 36 k-points): 8 s on 16 vCPUs (AMD EPYC).", "Our DFT code, r²SCAN single point with band energies, 3 runs (32 atoms): from 9 s (3×3×3 k-mesh, bands at 4 k-points) to 41 s (8 k-points, bands at 46 k-points) on 16 vCPUs, summing to 64 s.", "Our DFT code, HSE06 single point (32 atoms, 4 k-points): 92 s on 32 vCPUs (Intel Xeon).", "Our DFT code, r²SCAN DFPT Γ-point phonons, permittivity and Born charges with their ground state (32 atoms, 3×3×3 k-mesh, further k-points of its own for the field's response): 3.9 min on 16 vCPUs (Intel Xeon).", "pydefect, finite-size charge corrections, 26 runs: 1 to 4 s each on 4 vCPUs, summing to 60 s.", "Its runs, timed or not, include those on the perfect crystal, and any on an element, but not those behind its hull of competing phases."]}}